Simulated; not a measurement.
{"material": "amorphous SiO₂/largely crystalline HfO₂ with an oxide layer of 50% Mg and 50% Tm, at 3.6×10¹⁴ cations/cm²", "family": "thinner and thicker dipole layers between amorphous silica and largely crystalline hafnia", "design": {"dopant": "Mg", "codopant": "Tm", "share": 50, "cations": 4}, "added_cations_1e14_per_cm2": {"Mg": 1.81, "Tm": 1.81}, "method": "Learned potentials made this structure. NEP89 quenched the two films, and PET-MAD relaxed them, and then, with every mass set to 25 u, melted the middle of the stack at 5000 K, held it at 3200 K for 4.5 ps, cooled it to 1400 K in 9 ps and then to 100 K, and relaxed it. r²SCAN in our DFT code at 500 eV (PAW, Γ point, dipole correction) then relaxed it for up to 12 steps, towards 0.12 eV/Å. Atoms tagged 0 stayed where the potentials put them, and those tagged 2 moved as one body. The undoped stacks' and crystalline oxides' values were calculated beforehand in our DFT code, with the same PAW files. A threshold shift is the vacuum step of a blank, which is the same stack with a layer of HfO₂, less this stack's. The learned potential is poor for open 4f shells, so it melted Lu in place of Tm, and only the DFT relaxation tells the two apart. There Tm is trivalent, with its 4f electrons held in the core, so their levels are left out of the gap. The blank's layer has as many cations as this one. What HSE06 adds to the blank is taken from a blank with eight. No cell was tested for whether bonds still join the silica to the hafnia.", "check_against_measurements": "At this dose the method failed its check. With La, Al and Y, mean shifts from the blank were 0.165 V off, where predicting no shift gives 0.166, though the three came out in the measured order. From the stack with no layer, which wasn't the check's zero, they were 0.05 V off. The measured values were interpolated or scaled from other doses, and the other elements and quantities are unchecked at this one. Measured with Mg alone, in other stacks: −0.2 V (Ritzenthaler et al., ICICDT 2015) and −0.5 V (Sato et al., VLSI Symposium 2008), both at unknown doses. No measured shift was compared for Tm.", "limits": "There is no silicon channel, gate metal or fixed charge, and the layer was put at the interface by hand. The potentials have no explicit long-range electrostatics. PET-MAD's energies favour large dipoles more than r²SCAN's do, so it probably exaggerates differences between layers. The slab's free faces can set its gap. The melt's height is fixed by an assumed volume for each oxide, which the added thickness mostly repeats.", "note": "This is one small glass. Its step scatters from glass to glass by 0.6 to 1.2 V, depending on the layer, so only the mean of many is a prediction. A state's shares are as our DFT code divides it among the atoms, and another division would give other shares.", "caution": "Some of these results are doubtful; see the notes after them.", "zero_of_the_shifts": "The blank only adds HfO₂ to HfO₂, which should shift nothing, yet its vacuum step lies 0.21 ± 0.05 V from that of the stack with no layer, for an unknown cause. So the zero of these shifts is unsure by about that much, and those from the blank were mostly more negative than the measured ones.", "threshold_shift_of_all_cells_V": {"mean": -0.26, "standard_error": 0.084, "cells": 127, "mean_from_the_stack_with_no_layer": -0.047}, "r2SCAN": {"vacuum_step_hafnia_less_silica_eV": -1.027, "slab_gap_eV": 4.273, "highest_filled_state_shares": {"Si": 0.01, "O": 0.94, "Hf": 0.04, "Tm": 0.01, "Mg": 0.01}, "lowest_empty_state_shares": {"Si": 0.0, "O": 0.39, "Hf": 0.61, "Tm": 0.0, "Mg": 0.0}, "threshold_shift_V": -0.931, "largest_force_left_eV_per_angstrom": 0.094, "dopants": {"Mg": {"effective_coordination_number": 4.53, "oxygen_bond_angstrom": 2.059, "share_of_its_oxygens_on_Si": 0.27, "share_of_its_oxygens_on_Hf": 0.73}, "Tm": {"effective_coordination_number": 5.46, "oxygen_bond_angstrom": 2.196, "share_of_its_oxygens_on_Si": 0.58, "share_of_its_oxygens_on_Hf": 0.5}}, "Si_O_Si_bridges": 44, "oxygens_on_one_Si": 8, "O_O_bonds": 0}, "structure_from_the_learned_potentials": {"cell_angstrom": [10.5, 10.5, 27.0], "elements": "Si Si Si O Si O Si O O O O Si Si Si Si O O Si O Si Si O O Si O Si O O Si O O Si O Si O Si Si O Si Si Si O O O O O O O O Si O O O O Si O O O O O O O O O O O O O O O O O O Hf Hf O O O O O O O O O Hf O O O O O O O O Hf O O O Hf O Hf O O Hf O Hf Hf Hf O O O Hf O O Hf Hf O O Hf O O Hf Hf O O O Hf Hf O O Hf Hf O Hf O O O O Hf Hf O O Hf O O Tm O Mg O O O Tm Mg O", "tags": "101111000111011101011101101001101000010001110000010101001001000001010111211112112111222122212111221211221122222222112222112121111211212112121221111111111", "positions_angstrom": [[2.014, 7.663, 13.363], [4.583, 10.281, 5.975], [5.812, 6.051, 10.822], [9.139, 9.793, 11.764], [8.906, 6.373, 14.659], [8.423, 3.852, 9.883], [7.96, 3.932, 8.361], [3.571, 0.845, 5.217], [2.392, 4.998, 7.479], [2.026, 6.292, 12.308], [5.885, 6.932, 9.498], [8.509, 6.442, 11.914], [2.43, 1.911, 5.734], [3.886, 0.999, 11.429], [4.706, 3.34, 10.213], [3.184, 0.898, 9.897], [4.439, 0.126, 7.578], [3.024, 5.763, 11.133], [9.932, 1.533, 7.234], [9.24, 3.688, 11.255], [9.312, 0.81, 11.158], [4.477, 6.312, 11.696], [4.771, 2.489, 8.756], [0.253, 9.468, 11.416], [5.843, 4.491, 10.404], [3.667, 1.329, 8.38], [2.971, 6.488, 9.682], [2.744, 3.464, 5.306], [8.448, 7.494, 6.532], [7.298, 5.139, 17.624], [4.38, 10.154, 12.028], [3.612, 7.319, 6.262], [0.493, 0.635, 11.259], [7.721, 10.218, 5.794], [0.664, 5.128, 5.614], [2.115, 6.365, 8.311], [6.062, 6.389, 8.001], [8.874, 2.172, 11.9], [2.249, 4.91, 5.854], [8.604, 1.15, 8.087], [9.87, 1.815, 5.63], [3.327, 4.169, 10.75], [0.278, 8.734, 9.962], [9.039, 6.89, 10.443], [9.361, 3.34, 5.292], [0.924, 1.578, 5.165], [7.606, 2.42, 7.902], [9.434, 7.773, 7.81], [8.337, 8.736, 5.492], [10.048, 7.448, 9.275], [4.711, 6.505, 7.141], [5.053, 2.18, 11.274], [7.852, 10.403, 7.406], [9.69, 3.131, 16.284], [9.651, 4.77, 6.036], [9.295, 4.494, 7.609], [0.621, 6.313, 8.915], [6.132, 10.405, 5.448], [3.072, 6.178, 5.206], [8.631, 4.856, 12.186], [4.128, 8.732, 5.676], [7.008, 7.414, 7.226], [8.808, 6.131, 5.702], [6.715, 4.896, 7.99], [2.352, 7.602, 7.272], [9.085, 7.188, 13.215], [8.712, 0.802, 5.05], [3.536, 8.021, 13.703], [2.51, 1.845, 7.361], [8.865, 0.847, 9.627], [6.868, 6.64, 11.901], [0.316, 3.718, 11.259], [8.665, 1.477, 21.876], [3.56, 6.625, 17.716], [8.283, 10.303, 17.851], [4.315, 3.24, 16.175], [2.212, 5.196, 17.096], [8.635, 3.228, 19.922], [1.571, 10.364, 16.706], [1.998, 3.661, 14.386], [0.98, 8.463, 21.95], [4.593, 8.453, 18.274], [5.041, 4.635, 14.028], [9.825, 5.017, 18.242], [4.789, 4.965, 20.406], [8.668, 8.469, 21.886], [8.632, 10.216, 19.93], [2.154, 8.108, 17.568], [5.909, 3.218, 20.11], [3.419, 1.469, 21.888], [8.638, 6.727, 19.92], [4.235, 1.438, 18.125], [0.665, 6.721, 20.121], [3.239, 3.358, 17.817], [5.042, 1.383, 14.525], [10.022, 5.213, 14.682], [3.42, 8.46, 21.876], [7.379, 6.718, 21.502], [1.195, 7.638, 14.766], [10.045, 4.973, 20.407], [7.167, 1.551, 18.166], [4.908, 6.703, 16.191], [7.373, 3.223, 21.502], [3.386, 6.698, 19.928], [8.563, 6.643, 17.872], [3.193, 9.974, 17.787], [10.045, 8.468, 20.419], [3.379, 10.222, 19.931], [3.38, 3.209, 19.922], [3.418, 4.956, 21.882], [10.046, 1.47, 20.414], [0.978, 1.471, 21.944], [0.976, 4.971, 21.94], [7.376, 10.22, 21.51], [5.868, 8.617, 16.416], [1.246, 8.804, 12.447], [0.657, 3.22, 20.124], [2.13, 10.216, 21.52], [6.23, 8.466, 21.934], [0.658, 10.218, 20.136], [5.736, 1.548, 16.494], [8.297, 3.293, 17.74], [6.224, 4.969, 21.932], [0.244, 1.365, 14.358], [8.666, 4.977, 21.873], [0.8, 4.324, 15.884], [3.986, 3.031, 14.142], [9.557, 10.061, 16.265], [6.887, 10.397, 16.352], [2.128, 6.712, 21.513], [0.463, 8.56, 16.466], [7.34, 6.036, 14.836], [4.788, 1.47, 20.412], [9.945, 8.387, 18.286], [6.226, 1.476, 21.935], [9.724, 1.37, 18.247], [7.349, 8.335, 17.8], [4.796, 8.464, 20.409], [0.163, 1.291, 16.269], [5.904, 10.219, 20.126], [6.955, 3.058, 16.17], [2.129, 3.216, 21.511], [5.911, 6.715, 20.111], [4.494, 4.924, 18.347], [5.345, 6.771, 13.803], [1.615, 2.634, 16.965], [4.618, 9.911, 13.921], [2.985, 1.843, 12.558], [4.327, 9.972, 16.187], [9.333, 7.236, 16.014], [1.004, 2.42, 12.79], [6.124, 4.844, 15.948], [6.043, 8.625, 14.471]]}, "structure_after_r2SCAN": {"cell_angstrom": [10.5, 10.5, 27.0], "elements": "Si Si Si O Si O Si O O O O Si Si Si Si O O Si O Si Si O O Si O Si O O Si O O Si O Si O Si Si O Si Si Si O O O O O O O O Si O O O O Si O O O O O O O O O O O O O O O O O O Hf Hf O O O O O O O O O Hf O O O O O O O O Hf O O O Hf O Hf O O Hf O Hf Hf Hf O O O Hf O O Hf Hf O O Hf O O Hf Hf O O O Hf Hf O O Hf Hf O Hf O O O O Hf Hf O O Hf O O Tm O Mg O O O Tm Mg O", "tags": "101111000111011101011101101001101000010001110000010101001001000001010111211112112111222122212111221211221122222222112222112121111211212112121221111111111", "positions_angstrom": [[2.06, 7.424, 13.265], [4.583, 10.281, 5.975], [5.844, 5.929, 10.798], [9.182, 9.668, 11.756], [9.05, 5.852, 14.536], [8.447, 3.771, 9.862], [7.96, 3.932, 8.361], [3.571, 0.845, 5.217], [2.392, 4.998, 7.479], [2.014, 6.093, 12.209], [5.884, 6.87, 9.517], [8.543, 6.271, 11.886], [2.43, 1.911, 5.734], [3.953, 0.777, 11.34], [4.736, 3.228, 10.238], [3.192, 0.815, 9.852], [4.439, 0.126, 7.578], [3.042, 5.604, 11.064], [9.932, 1.533, 7.234], [9.291, 3.538, 11.204], [9.354, 0.675, 11.13], [4.495, 6.111, 11.666], [4.771, 2.489, 8.756], [0.298, 9.342, 11.424], [5.884, 4.368, 10.396], [3.667, 1.329, 8.38], [3.005, 6.401, 9.658], [2.744, 3.464, 5.306], [8.448, 7.494, 6.532], [7.398, 4.539, 17.497], [4.516, 9.902, 11.799], [3.612, 7.319, 6.262], [0.537, 0.491, 11.203], [7.721, 10.218, 5.794], [0.664, 5.128, 5.614], [2.115, 6.365, 8.311], [6.062, 6.389, 8.001], [8.934, 2.037, 11.881], [2.249, 4.91, 5.854], [8.604, 1.15, 8.087], [9.87, 1.815, 5.63], [3.335, 4.017, 10.711], [0.306, 8.631, 9.962], [9.034, 6.787, 10.42], [9.361, 3.34, 5.292], [0.924, 1.578, 5.165], [7.606, 2.42, 7.902], [9.434, 7.773, 7.81], [8.337, 8.736, 5.492], [10.039, 7.384, 9.265], [4.711, 6.505, 7.141], [5.062, 2.033, 11.272], [7.852, 10.403, 7.406], [9.772, 2.576, 16.143], [9.651, 4.77, 6.036], [9.295, 4.494, 7.609], [0.62, 6.264, 8.892], [6.132, 10.405, 5.448], [3.072, 6.178, 5.206], [8.662, 4.686, 12.135], [4.128, 8.732, 5.676], [7.008, 7.414, 7.226], [8.808, 6.131, 5.702], [6.715, 4.896, 7.99], [2.352, 7.602, 7.272], [9.187, 6.885, 13.224], [8.712, 0.802, 5.05], [3.594, 7.746, 13.586], [2.51, 1.845, 7.361], [8.886, 0.767, 9.607], [6.904, 6.464, 11.893], [0.363, 3.55, 11.161], [8.755, 0.882, 21.727], [3.669, 6.066, 17.584], [8.416, 9.715, 17.695], [4.446, 2.686, 16.067], [2.305, 4.666, 17.014], [8.725, 2.633, 19.772], [1.685, 9.842, 16.59], [2.144, 3.298, 14.353], [1.07, 7.868, 21.8], [4.707, 7.888, 18.125], [5.181, 4.136, 13.908], [9.952, 4.435, 18.068], [4.88, 4.371, 20.257], [8.759, 7.875, 21.736], [8.722, 9.622, 19.78], [2.268, 7.565, 17.442], [5.999, 2.624, 19.96], [3.509, 0.875, 21.739], [8.728, 6.133, 19.771], [4.331, 0.883, 18.004], [0.755, 6.127, 19.971], [3.339, 2.798, 17.681], [5.148, 0.881, 14.371], [10.143, 4.659, 14.47], [3.511, 7.866, 21.727], [7.469, 6.124, 21.353], [1.267, 7.232, 14.649], [10.135, 4.379, 20.258], [7.257, 0.955, 18.028], [4.977, 6.189, 16.021], [7.464, 2.628, 21.353], [3.476, 6.104, 19.779], [8.642, 6.046, 17.728], [3.304, 9.421, 17.654], [10.135, 7.874, 20.27], [3.47, 9.628, 19.782], [3.47, 2.615, 19.773], [3.509, 4.362, 21.733], [10.136, 0.876, 20.265], [1.068, 0.877, 21.795], [1.066, 4.376, 21.791], [7.467, 9.626, 21.361], [5.968, 8.108, 16.272], [1.282, 8.631, 12.438], [0.747, 2.626, 19.974], [2.22, 9.622, 21.37], [6.32, 7.872, 21.784], [0.748, 9.624, 19.987], [5.837, 0.967, 16.357], [8.389, 2.683, 17.6], [6.314, 4.375, 21.782], [0.406, 0.948, 14.19], [8.756, 4.383, 21.724], [0.85, 3.84, 15.852], [4.099, 2.556, 14.051], [9.68, 9.52, 16.092], [7.035, 9.839, 16.195], [2.219, 6.118, 21.364], [0.573, 8.04, 16.378], [7.479, 5.546, 14.754], [4.878, 0.876, 20.263], [10.013, 7.853, 18.158], [6.316, 0.881, 21.786], [9.826, 0.798, 18.087], [7.458, 7.743, 17.616], [4.887, 7.87, 20.26], [0.284, 0.76, 16.085], [5.994, 9.625, 19.976], [7.072, 2.466, 16.018], [2.219, 2.622, 21.362], [6.001, 6.12, 19.962], [4.6, 4.358, 18.198], [5.344, 6.296, 13.776], [1.706, 2.117, 16.807], [4.787, 9.478, 13.677], [3.013, 1.486, 12.503], [4.475, 9.504, 16.093], [9.542, 6.603, 15.939], [1.064, 2.247, 12.731], [6.29, 4.264, 15.776], [6.132, 8.136, 14.329]]}, "notes_on_the_results": {"known_limit": "Where our DFT code holds a lanthanide's 4f shell in the core, it uses pslibrary's PAW files with an added f projector. That projector was set by agreement with VASP, so a repeat in VASP isn't wholly independent. "}, "run_times": ["melt and quench of 2 cells with the learned potential PET-MAD, 64 runs (153 atoms): 1,889 to 3,567 s each on 4 vCPUs (AMD EPYC, Intel Xeon).", "r²SCAN relaxation in our DFT code, 128 runs (153 atoms): 100 to 646 s each on 16 vCPUs (AMD EPYC, Intel Xeon).", "HSE06 single point in our DFT code, 4 runs (153 atoms): 414 to 759 s each on 16 vCPUs (AMD EPYC)."]}